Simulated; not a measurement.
{"formula": "Ag2MnF8", "space_group": "P-3m1", "property": "electric field gradients and quadrupole couplings", "method": {"name": "r²SCAN+U (U = 1.7 eV on Mn)", "program": "dft", "known_error": "In our tests on 74 crystals, none a known magnet or with a U, 83 quadrupole couplings lay typically 10% from the measured ones, but small ones can be far off, and in four salts with nearly degenerate d orbitals Fe's Mössbauer splittings were mostly 1.6 to 3 times too large."}, "notes": ["The gradients are for atoms at rest. Vzz is the tensor's principal value of largest size. A coupling is the size of eQVzz/h, for the isotope's tabulated quadrupole moment Q (Stone, IAEA, INDC(NDS)-0833, 2021). A site's number counts its element's sites in the structure's order.", "The gradients are those of the magnetic state, whose order, uneven filling of the orbitals or slight distortion can give a site a gradient or an asymmetry that the structure's symmetry forbids. Where it makes a site's atoms differ, the largest is given. An NQR line leaves out the hyperfine field of that order, which would split it.", "The remaining notes are on the crystal's structure and ground state.", "r²SCAN+U can choose the wrong magnetic order, or give one to a crystal that really has none."], "caution": "The crystal's structure or ground state is in some doubt; see the notes after the results.", "structure": {"cell": {"a": 6.419, "c": 4.142}, "sites": [["Ag", "2d", "1/3", "2/3", 0.2127], ["Mn", "1a", 0, 0, 0], ["F", "2d", "1/3", "2/3", 0.715], ["F", "6i", 0.1354, 0.8646, 0.2422]], "relaxed_in": "r²SCAN+U (U = 1.7 eV on Mn)", "starting_structure": "a calculated one from the Alexandria database"}, "values": {"sites": {"Ag": {"Vzz_1e21_V_per_m2": 23.0, "asymmetry": 0.0}, "Mn": {"Vzz_1e21_V_per_m2": 0.86, "asymmetry": 0.0, "Vzz_axis": "along c", "isotope": "55Mn", "quadrupole_coupling_size_MHz": 6.89, "highest_NQR_line_MHz": 2.07}, "F1": {"Vzz_1e21_V_per_m2": 25.5, "asymmetry": 0.0}, "F2": {"Vzz_1e21_V_per_m2": 16.4, "asymmetry": 0.2}}}, "ground_state": {"method": "r²SCAN+U", "program": "dft", "energy_above_hull_meV_per_atom": 76, "magnetic_order": "antiferromagnetic"}, "notes_on_the_results": {"notes": ["By Löwdin's projections, Mn's d orbitals hold 4.75 electrons, and dxy + dx²−y² − (dxz + dyz)/2 − dz² is −0.03, with z along the axis of Vzz. These counts move charge from anions to cations, so they compare only between sites with like neighbours, and to about 0.03 electron. A positive imbalance makes Vzz more positive, but uneven p orbitals, which aren't counted, often outweigh it.", "The remaining notes are on the crystal's structure and ground state.", "Another structure of this formula, one from Alexandria in space group C2/m, lies 37 meV per atom below the crystal.", "The crystal has moments on Ag, which has no U, and in our tests on such compounds the gap in r²SCAN+U was typically a third of HSE06's."]}, "run_times": {"this_property": ["r²SCAN+U single point with electric field gradients (22 atoms, 144 k-points, spin-polarised): 16 s on 16 vCPUs (AMD EPYC).", "r²SCAN+U single point (22 atoms, 144 k-points, spin-polarised): 21 s on 16 vCPUs (AMD EPYC).", "Together these used 9.9 vCPU-minutes."]}}